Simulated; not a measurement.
{"formula": "BaRh2Si9", "space_group": "C2/c", "property": "point defect", "of": {"defect": "Sb on Si's site", "site": ["Si", "4e", 0, 0.7504, 0.25]}, "method": {"name": "r²SCAN supercell at one k-point, searched from several starting structures in PBEsol, corrected for its size, and set against HSE06's band edges", "program": "VASP 6.6.1, with our DFT code for the band edges and the permittivity, and pydefect 0.10.1 for the correction"}, "notes": ["Only the nearest neighbours are listed, so longer bonds may be left out.", "The remaining notes are on the crystal's structure and ground state.", "In an intermetallic compound, boride, carbide or silicide of a transition metal, the gap in r²SCAN can be too wide as well as too narrow."], "values": {"host_band_gap_eV": 0.34, "stable_charges": [1, 0], "further_charges_may_be_stable": true, "transition_levels": [{"charges": "+1/0", "above_valence_band_eV": 0.33, "below_conduction_band_eV": 0.01, "kind": "shallow donor"}], "formation_energy_with_fermi_level_at_valence_band_top_eV": {"+1": 1.67, "0": 2.0}, "formation_energy_with_fermi_level_in_mid_gap_eV": 1.84, "growth_for_these_energies": {"favours_the_defect": "most", "chemical_potentials_from_elements_at_0_K_eV": {"Sb": -1.24, "Si": 0.0}, "in_equilibrium_with": ["the phases into which the crystal would decompose, in its place", "elemental Si", "solid BaSi₂ from the Materials Project", "solid Ba₅Sb₄ from the Materials Project"]}}, "structure": {"cell": {"a": 6.235, "b": 21.366, "c": 6.249, "beta": 90.36}, "sites": [["Ba", "4e", 0, 0.1869, 0.25], ["Rh", "4e", 0, 0.569, 0.25], ["Rh", "4e", 0, 0.9318, 0.25], ["Si", "4e", 0, 0.7504, 0.25], ["Si", "8f", 0.0006, 0.3402, 0.5248], ["Si", "8f", 0.1264, 0.0435, 0.1113], ["Si", "8f", 0.128, 0.4555, 0.3889], ["Si", "8f", 0.2267, 0.159, 0.7528]], "relaxed_in": "r²SCAN", "starting_structure": "a calculated one from the Materials Project"}, "ground_state": {"method": "r²SCAN", "program": "our DFT code", "energy_above_hull_meV_per_atom": 11, "magnetic_order": "none"}, "notes_on_the_results": {"notes": ["Charges from +1 to −1 were calculated, in a supercell of 96 atoms whose images lie 12.5 Å apart. There, at one mean-value k-point, away from Γ, VASP relaxed eleven defect structures with PBEsol, and then, with r²SCAN, the best at each charge that the defect held. A relaxation stops, often at its first step in the second functional, once it is predicted to gain under 4 meV more in the first or 8 meV in the second, and that gain is counted. One that runs out of steps may have up to 50 meV left. The size correction (after Kumagai and Oba) uses a static permittivity of 30 to 45 by axis, from our DFT code's perturbation theory with r²SCAN. That functional gives this crystal a direct gap of only 0.30 eV, so the permittivity is a rough one, from a coarse k-mesh that avoids the points of high symmetry. Of three sites it is on the one that is lowest at a charge of +1, by 0.27 and 0.35 eV in PBEsol. Its other charges were started only there, and on another site its levels may differ. Of the five sites that Si has, only three were calculated.", "Aligned by the mean electrostatic potential, HSE06's valence-band top lies 0.20 eV below r²SCAN's, and its conduction-band bottom level with r²SCAN's, whose gap is 0.14 eV with the supercell's settings. Unless it is said below, a deep level stays put while those edges move, so its depth changes by that edge's shift.", "The level (+1/0) is shallow: no deeper state of its electron was found by a search that began in PBEsol, and a hydrogen-like model with a calculated band mass of 0.64 free-electron masses binds it by under 0.01 eV.", "At a charge of +1, it has 4 Si at 2.62 Å, where Si had 4 Si at 2.39 Å.", "These energies put the crystal 11 meV per atom above its competing phases of other formulas, which is within the functional's error, so it is taken as level with them, which narrows the chemical potentials' range or fixes them.", "This method can miss carriers that trap themselves on low-spin Co in its oxides, so it may miss one on Rh here, and a shallow level may in truth be deep. At a charge of −1 the extra electrons spread widely from each of the search's usual starting structures that settled in PBEsol, whose conduction band lies too low. So three distorted starting structures were relaxed again at a k-point where that band lies 0.21 eV higher. None gave a settled structure with those electrons localised in the gap. A DX centre isn't ruled out."], "on_the_method": {"known_error": "Twenty donors' levels were 0.15 eV from measured ones on average, but the seven deeper than 0.1 eV were 0.4 off and the worst 1.4; formation energies were 0.5 eV off for Schottky and Frenkel pairs, nearly all in halides, and a like calculation of neutral oxygen vacancies was 0.8 eV off."}}, "run_times": {"this_property": ["Our DFT code, r²SCAN single point (24 atoms, 24 k-points): 6 s on 4 vCPUs (AMD EPYC 9R45).", "Our DFT code, HSE06 single point with band energies, 3 runs (24 atoms, 36 k-points): from 2.4 min (bands at 5 k-points) to 3.9 min (bands at 10 k-points) on 32 vCPUs, summing to 8.8 min.", "Our DFT code, r²SCAN single point with band energies (24 atoms, 48 k-points, bands at 4 k-points): 24 s on 4 vCPUs (Intel Xeon Platinum 8375C).", "Our DFT code, r²SCAN DFPT permittivity and Born charges with their ground state (24 atoms, 36 k-points): 35 min on 4 vCPUs (Intel Xeon).", "Our DFT code, r²SCAN DFPT Γ-point phonons with their ground state (24 atoms, 36 k-points): 3.8 min on one H100 GPU.", "pydefect, finite-size charge corrections, 10 runs: 2 to 4 s each on 4 vCPUs, summing to 25 s.", "Its runs, timed or not, include those on the perfect crystal, and any on an element, but not those behind its hull of competing phases."]}}